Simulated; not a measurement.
{"formula": "TaNiGe", "space_group": "Pnma", "property": "surface energy and work function", "of": {"face": "(1 0 0)", "termination": "Ta, with Ni at 0.93 Å beneath it as cut"}, "method": {"name": "r²SCAN on a slab", "program": "dft", "known_error": "In our r²SCAN tests, work functions were 0.2 eV too low on average and up to 0.7 (37 faces of 16 crystals), and five elements' mean surface energies within 21% of measurement; compounds' are untested."}, "notes": ["The slab has no spin, so any moment that Ni would take up at the face is left out.", "The surface stress is rough: in our test on one face of a metal, it went from 0.8 to 1.9 N/m with the mesh and the thickness.", "The cut parts a slightly buckled plane of atoms, and a face that ends in the whole plane can have very different values.", "The cut breaks 22.4 Ta–Ni (2.82 to 2.83 Å), 14.9 Ta–Ge (2.69 Å), 14.9 Ta–Ta (3.15 to 3.30 Å) and 7.5 Ni–Ge (2.38 Å) bonds per nm², for the two new faces together.", "The slab is bare and stoichiometric. A learned potential (PET-OMat) chose its cut and starting positions, from which r²SCAN relaxed it. A reconstruction may have been missed, and no other thickness was tried.", "The values leave out spin–orbit coupling."], "caution": "Some of these results are doubtful; see the notes after them.", "structure": {"cell": {"a": 6.26, "b": 3.746, "c": 7.15}, "sites": [["Ta", "4c", 0.0146, 0.25, 0.1763], ["Ni", "4c", 0.1636, 0.25, 0.5738], ["Ge", "4c", 0.2857, 0.25, 0.8866]], "relaxed_in": "r²SCAN", "starting_structure": "a calculated one from the Materials Project", "slab": {"atoms": 48, "thickness_A": 12.5, "surface_cell": {"a": 7.15, "b": 7.49, "gamma": 90.0}}}, "values": {"surface_energy_J_per_m2": 2.44, "work_function_eV": 4.18, "tensile_surface_stress_averaged_over_directions_N_per_m": -0.6, "outer_atoms_move_out_from_slab_middle_A": {"Ta": -0.61}}, "ground_state": {"method": "r²SCAN", "program": "dft", "energy_above_hull_meV_per_atom": 0, "magnetic_order": "none"}, "notes_on_the_results": {"notes": ["Relaxing doubles the face's cell.", "It moves Ge atoms by up to 1.5 Å, so the values are of a face that has rearranged, and may no longer end as it was cut."]}, "run_times": {"this_property": ["The learned potential PET-OMat, first guess at the structure, which DFT may not use (12 atoms): 9 s on 4 vCPUs (Intel Xeon).", "The learned potential PET-OMat, screening and relaxations of candidate slabs, 3 runs (at most 112 atoms): from 39 s (1 face) to 2.8 min (14 faces) on 16 vCPUs (Intel Xeon), summing to 4.3 min.", "r²SCAN relaxation in a fixed cell (60 atoms, 24 k-points, cell with vacuum, 6 steps): 2.7 min on 16 vCPUs (Intel Xeon).", "r²SCAN single point (60 atoms, 48 k-points, cell with vacuum): 5 s on one H100 GPU.", "r²SCAN single point (12 atoms, 1,296 k-points): 5.0 min on 4 vCPUs (AMD EPYC 7R43).", "r²SCAN relaxation in a fixed cell, 2 runs (cell with vacuum, 7 steps): 55 s (24 atoms, 60 k-points) and 3.0 min (48 atoms, 30 k-points) on 16 vCPUs (Intel Xeon).", "r²SCAN single point, 4 runs: from 33 s (12 atoms, 1,350 k-points) to 2.7 min (48 atoms, 64 k-points, cell with vacuum) on 16 vCPUs (Intel Xeon), summing to 5.6 min.", "Together these used 4.8 vCPU-hours and 5 s of an H100.", "These runs were for 3 cuts of its faces together."]}}